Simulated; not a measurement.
{"formula": "Rb2SrPbCl6", "space_group": "P2_1/c", "property": "spin–orbit splittings at the band edges", "method": {"name": "r²SCAN with spin–orbit coupling", "program": "dft", "known_error": "In our tests on 11 semiconductors with no atom heavier than tellurium, r²SCAN's split-off energies were typically 5% under the measured ones (in Carrier and Wei, arXiv:cond-mat/0403409), while its gaps are usually too narrow, and its spin splittings have had only one test against measurement (Sakano et al., arXiv:1205.3005)."}, "notes": ["The bands, and so the gap, were made self-consistent with spin–orbit coupling, with no atom moved.", "The crystal has an inversion, which with time reversal keeps every level twofold, so no band's spins are split.", "Coordinates of k are in the reciprocal axes of the conventional cell.", "The remaining notes are on the crystal's structure and ground state.", "Without spin–orbit coupling, the gap in r²SCAN+rVV10 of a halide of Tl or Pb is typically about 10% too narrow.", "With spin–orbit coupling a gap in r²SCAN+rVV10 is usually too narrow, so it needn't be nearer the real one than the gap without."], "values": {"r²SCAN_gap_without_the_coupling_eV": 4.87, "r²SCAN_gap_with_the_coupling_eV": 3.98, "valence_top_at": "zone-boundary point k = (0, 0.5, 0.5)", "conduction_bottom_at": "zone-boundary point k = (0.5, 0, 0)", "valence_spin_splitting_meV": 0, "valence_spin_splitting_coefficient_α_eV_Å": 0, "conduction_spin_splitting_meV": 0, "conduction_spin_splitting_coefficient_α_eV_Å": 0}, "structure": {"cell": {"a": 7.468, "b": 8.01, "c": 13.151, "beta": 124.21}, "sites": [["Rb", "4e", 0.2787, 0.0786, 0.7505], ["Sr", "2a", 0, 0, 0], ["Pb", "2d", 0.5, 0, 0.5], ["Cl", "4e", 0.1385, 0.0347, 0.25], ["Cl", "4e", 0.2435, 0.6965, 0.0563], ["Cl", "4e", 0.3674, 0.1947, 0.0557]], "relaxed_in": "r²SCAN+rVV10", "starting_structure": "a calculated one from the Alexandria database"}, "ground_state": {"method": "r²SCAN+rVV10", "program": "dft", "energy_above_hull_meV_per_atom": 35, "magnetic_order": "none"}, "notes_on_the_results": {"notes": ["Without the coupling, the conduction edge at the zone-boundary point k = (0.5, 0, 0) has three levels within 212 meV. With it, the second pair of levels there lies 42 meV higher than the first, and the third 1.31 eV higher. The closest fit to one threefold level has a split-off energy of 1.28 eV, with the reverse of the coupling's sign in p orbitals. That doesn't count as a value, since without the coupling another level lies only 72 meV beyond them, and may be among those pairs.", "Without the coupling, the valence edge isn't a threefold level that lies clear of the other bands, so it gets no split-off energy."]}, "run_times": {"this_property": ["r²SCAN single point (20 atoms, 18 k-points): 14 s on 4 vCPUs (Intel Xeon).", "r²SCAN single point (20 atoms, 72 k-points): 14 s on 16 vCPUs (Intel Xeon).", "r²SCAN single point with band energies, 3 runs (20 atoms, 18 k-points): from 16 s (bands at 11 k-points) to 36 s (bands at 70 k-points) on 16 vCPUs (Intel Xeon), summing to 74 s.", "r²SCAN+SOC single point with band energies (20 atoms, 18 k-points, with a search for the band edges over many further k-points): 17 s on 16 vCPUs (AMD EPYC).", "Together these used 29 vCPU-minutes."]}}